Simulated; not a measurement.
{"formula": "MnSnSe3", "space_group": "P2_1/m", "property": "magnetic ground state among collinear orders", "method": {"name": "r²SCAN+rVV10", "program": "dft", "known_error": "On metals of V to Ni other than oxides and halides in our tests, it told rightly whether a magnet has a net moment or is an antiferromagnet in 82 of 96, made strong magnets' net moments 14% too large on average, and gave moments to 13 of 22 that have no magnetic order. Its competing phases and elements may have used one too. Put on one zero, their energies agreed within 0.13 meV per atom in nine of ten, but about one magnetic run in fifty ended in another state."}, "notes": ["The moments are spins alone, and a site's is that within a sphere whose radius is about 0.4 of its atom's shortest bond.", "A label such as Se3 counts that element's sites, in the structure's order.", "The values with spin–orbit coupling rest on a further run, with no atom moved and the spins started along c. All the others leave it out.", "Plain r²SCAN's moments in the antiferromagnetic metals that we tested were about right where the measured ones are large, but 1 to 2 μB too high where those are about 2 μB or less. Plain r²SCAN also gives moments, small or large, to many metals that have no magnetic order.", "Without a U, r²SCAN+rVV10 can turn an insulating sulfide or selenide with moments into a metal, as r²SCAN did GaV₄S₈ in our tests, though most such metals had no gap in HSE06 either."], "caution": "Some of these results are doubtful; see the notes after them.", "values": {"magnetic_order": "antiferromagnetic", "kind_of_order_is_decided_in_this_method": true, "net_moment_μB_per_formula_unit": 0.0, "site_moments_μB": {"Mn": [4.07, -4.07], "Se3": [0.1, -0.1]}, "with_spin_orbit": {"sizes_of_spin_moments_μB": {"Mn": 4.07}}, "without_it_on_the_same_k_points": {"sizes_of_spin_moments_μB": {"Mn": 4.07}}, "list_of_orders": [{"order": "the ground state's order (spins opposed in none of the Mn–Mn pairs at 3.82 Å, none at 4.05 Å, all at 6.32 Å and all at 6.67 Å)", "energy_meV_per_magnetic_atom": -44}, {"order": "spins opposed in none of the Mn–Mn pairs at 3.82 Å, none at 4.05 Å, none at 6.32 Å and all at 6.67 Å", "energy_meV_per_magnetic_atom": -44}, {"order": "spins opposed in all of the Mn–Mn pairs at 3.82 Å, half at 4.05 Å, half at 6.32 Å and none at 6.67 Å", "energy_meV_per_magnetic_atom": -39}, {"order": "spins opposed in none of the Mn–Mn pairs at 3.82 Å, all at 4.05 Å, none at 6.32 Å and all at 6.67 Å", "energy_meV_per_magnetic_atom": -29}, {"order": "parallel spins", "energy_meV_per_magnetic_atom": 0}]}, "structure": {"cell": {"a": 6.655, "b": 3.821, "c": 9.356, "beta": 90.6}, "sites": [["Mn", "2e", 0.0782, 0.25, 0.3199], ["Sn", "2e", 0.4214, 0.25, 0.698], ["Se", "2e", 0.075, 0.25, 0.8261], ["Se", "2e", 0.3899, 0.25, 0.1585], ["Se", "2e", 0.7633, 0.25, 0.5048]], "relaxed_in": "r²SCAN+rVV10", "starting_structure": "a calculated one from the Alexandria database"}, "ground_state": {"method": "r²SCAN+rVV10", "program": "dft", "energy_above_hull_meV_per_atom": 52}, "notes_on_the_results": {"notes": ["By their coarse meshes of k-points, the list's energies can be several meV off.", "Spins are parallel out to 4.02 Å, and opposed in all of the Mn–Mn pairs at 6.36 Å and in all at 6.65 Å. The spins form (1 0 −1) layers 2.6 to 2.8 Å apart, two up and two down.", "This is the lowest state found from ten collinear starts. The list's distances and energies, per Mn, are from rougher runs with fewer k-points, on the structure relaxed from parallel spins. With the two compared states relaxed and with the full k-points, this state lies 51 meV per Mn below parallel spins. The list leaves out further states, from −28 up."]}}